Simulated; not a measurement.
{"formula": "Ba2AuGa", "space_group": "P2_1/m", "property": "electric field gradients and quadrupole couplings", "method": {"name": "r²SCAN", "program": "dft", "known_error": "These runs use's own PAW data, which differ from the ground state's."}, "notes": ["The gradients are for atoms at rest. Vzz is the tensor's principal value of largest size. A coupling is the size of eQVzz/h, for the isotope's tabulated quadrupole moment Q (Stone, IAEA, INDC(NDS)-0833, 2021). A site's number counts its element's sites in the structure's order.", "Spin–orbit coupling is left out, which can move the gradients at and beside Au. In our tests it moved some heavy elements' by next to nothing, and Bi's in Bi₂Se₃ by over half."], "caution": "Some of these results are doubtful; see the notes after them.", "structure": {"cell": {"a": 6.195, "b": 4.8, "c": 9.462, "beta": 102.16}, "sites": [["Ba", "2e", 0.2201, 0.25, 0.4224], ["Ba", "2e", 0.7207, 0.25, 0.9328], ["Au", "2e", 0.6721, 0.25, 0.2769], ["Ga", "2e", 0.1803, 0.25, 0.7703]], "relaxed_in": "r²SCAN", "starting_structure": "a calculated one from the Alexandria database"}, "values": {"sites": {"Ba1": {"Vzz_1e21_V_per_m2": -4.96, "asymmetry": 0.51, "isotope": "137Ba", "quadrupole_coupling_size_MHz": 28.3, "highest_NQR_line_MHz": 14.7}, "Ba2": {"Vzz_1e21_V_per_m2": -6.59, "asymmetry": 0.55, "isotope": "137Ba", "quadrupole_coupling_size_MHz": 37.6, "highest_NQR_line_MHz": 19.7}, "Au": {"Vzz_1e21_V_per_m2": -41.5, "asymmetry": 0.16, "Vzz_axis": "along b", "isotope": "197Au", "quadrupole_coupling_size_MHz": 549, "highest_NQR_line_MHz": 276}, "Ga": {"Vzz_1e21_V_per_m2": 2.97, "asymmetry": 0.9, "isotope": "69Ga", "quadrupole_coupling_size_MHz": 12.3, "highest_NQR_line_MHz": 6.92}}}, "ground_state": {"method": "r²SCAN", "program": "dft", "energy_above_hull_meV_per_atom": 43, "magnetic_order": "none"}, "notes_on_the_results": {"notes": ["By Löwdin's projections in the DFT code, Au's d orbitals hold 9.64 electrons, and dxy + dx²−y² − (dxz + dyz)/2 − dz² is +0.06, with z along the axis of Vzz. These counts move charge from anions to cations, so they compare only between sites with like neighbours, and to about 0.03 electron. A positive imbalance makes Vzz more positive, but uneven p orbitals, which aren't counted, often outweigh it.", "The gradient at Au is less sure than the known error says. Those of linear gold(I) were 11 to 38% too small, and those of square-planar gold(III) up to 1.9 mm/s off, most of all where the measured one is near zero.", "At Ba1, Ba2 and Ga, a coarser mesh of k-points may change the gradient by up to a quarter, or by 0.04 × 10²¹ V/m² where it is small.", "Where the asymmetry is near 1, Vzz's sign and axis say little."]}, "run_times": {"this_property": ["r²SCAN single point with electric field gradients (8 atoms, 1,430 k-points): 65 s on 16 vCPUs (Intel Xeon).", "r²SCAN single point with electric field gradients on a coarser k-mesh as a check (8 atoms, 700 k-points): 2.5 min on 4 vCPUs (Intel Xeon).", "r²SCAN single point (8 atoms, 324 k-points): 18 s on 16 vCPUs (Intel Xeon).", "Together these used 32 vCPU-minutes."]}}